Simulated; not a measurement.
{"title": "Later ligand exchange, on Si(100)-(2×1), with one OH and one H on each dimer, and every OH on the same side of the row: first InMe₃ binds at O–H and loses Me as CH₄; and in this step the grafted group loses Me as CH₄ to another O–H", "sort": "later ligand exchange", "process": "Steps of this sort occur in a precursor's half-cycle of atomic layer deposition. These molecules and this surface are one of many combinations that were calculated for comparison, and need not be a working process.", "equation": "O–H* + O–InMe₂* → (O)₂InMe* + CH₄", "notation": "A star marks what is bound to the surface. The atoms before a grafted atom count the surface's hydrogens that its ligands have taken, and it may be bonded to more. Me is methyl.", "surface": "Si(100)-(2×1), with one OH and one H on each dimer, and every OH on the same side of the row, carrying the product of O–H* + InMe₃ → O–InMe₂* + CH₄. Its In atom is bonded to one O and one OH of the face's own", "molecules": ["InMe₃, trimethylindium (TMIn)", "CH₄, methane"], "series": [{"series": "on several surfaces: first InMe₃ binds at X–H and loses Me as CH₄; and in this step the grafted group loses Me as CH₄ to another X–H", "what_changes": "the surface", "here": "Si(100)-(2×1), with one OH and one H on each dimer, and every OH on the same side of the row"}, {"series": "on Si(100)-(2×1), with one OH and one H on each dimer, and every OH on the same side of the row: first MMe₃ binds at O–H and loses Me as CH₄; and in this step the grafted group loses Me as CH₄ to another O–H", "what_changes": "the central atom M", "here": "In"}, {"series": "on Si(100)-(2×1), with one OH and one H on each dimer, and every OH on the same side of the row: InMe₃ loses one Me after another, the first as it arrives from the gas", "what_changes": "the number of ligands already lost", "here": 1}], "method": {"slab": "The slab was cut from the bulk crystal, with 7 atomic layers and an H-capped back. The lowest 2 layers and their H are held. The best arrangements from annealing with the learned potential PET-MAD-S were at most 0.01 eV lower in DFT. The cell has r²SCAN+rVV10's own lattice constants. For this record DFT relaxed all but the 32 held atoms of the slab's 92 (InSi₅₆C₂H₂₉O₄), in a periodic cell of 10.87 by 10.87 Å at 90° (1.18 nm²) that is 27.5 Å high. Any DFT that went into making the slab beforehand, as for its lattice constants, was done in our DFT code, another plane-wave PAW code.", "dft": "Plane-wave PAW DFT in VASP 6.6.1, with a cutoff of 500 eV, a 2×2 mesh of k-points shifted from Γ by 0.5 and 0.5 of a step, Gaussian smearing of 0.01 eV and a dipole correction. Each gas is one molecule in a box, at the same cutoff. The PAW datasets are VASP's C_GW_new, H_GW, In_d, O_GW_new and Si, whose projectors are applied in real space on slabs. Structures were converged on r²SCAN+rVV10's own forces, to 0.03 eV/Å unless a doubt says otherwise, by our optimiser, in which a learned potential only chooses the next point. Each energy is then a single point from a fresh start, with its total moment held at a whole number. Where a closed shell on a slab had orbitals that polarise easily, or a narrow gap, a start with opposed moments was tried too, and a triplet if that won, if the gap was narrow or, in r²SCAN+rVV10, if one atom had filled and empty levels close together. A molecule with a small gap was tried at other total moments. Other methods began from r²SCAN+rVV10's moments, and on a slab kept an open shell's total. The lowest state is given, and that search can miss a lower one. The values in HSE06-D3(BJ), rev-vdW-DF2 and RPBE are such single points on r²SCAN+rVV10's structures, and not those methods' own minima or saddles. RPBE has no dispersion term, so can put a state that dispersion binds, as it does a large adsorbed molecule, far too high. Short launches in RPBE start each run, seed its spins, and print the charges of r²SCAN+rVV10's orbitals, which they then hold still. Their energies and forces, of which VASP can warn, aren't used.", "search": "Paths were searched with the potential PET-MAD (PET-MAD-S 1.6, learned from r²SCAN without spin), with D3(BJ) added. From 2 choices of reacting atoms it relaxed 200 poses with the bonds half made, tried to climb from 12 of them to saddles, and drove the bonds from 20 other starts, and found 32 paths, repeats included. A second learned potential made 136 further searches for saddles. The path that is given began as the second potential's proposal. 6 of the lowest paths were then tried in DFT. The record gives one that runs downhill from the gas if there is one, and otherwise the lowest, preferring those without side reactions. Each saddle has a negative curvature in DFT, and was followed down on both sides. A lower path, or another reaction altogether, may exist.", "clusters": "A value “on a cluster” is the slab's in HSE06-D3(BJ), plus the named method's less HSE06-D3(BJ)'s on C2H11InO2Si, which is cut from each structure around the reacting atoms, with H on its 4 cut bonds. A gas is its own cluster. Those runs are PySCF's, all-electron and scalar-relativistic (X2C), with density fitting and no counterpoise correction. The functionals are in x2c-TZVPPall with added diffuse functions, and the VV10 and rVV10 terms are evaluated on densities that were converged without them. CCSD(T) is on restricted Hartree–Fock orbitals in x2c-TZVPPall, with a frozen core, and without the empty natural orbitals that MP2 and HSE06 hardly fill. MP2 adds those orbitals and the step to x2c-QZVPPall with diffuse functions, without extrapolating. Whatever the cluster leaves out, such as most of a molecule's binding by dispersion, stays the hybrid's. As a test of the cut, the change from r²SCAN+rVV10 to HSE06-D3(BJ) in the barrier differs by 0.02 eV between cluster and slab, or 2% of that value. In six other cases, ωB97M-V's values on a cluster lay a mean 0.07 eV (6%) from its values on the whole slab in our DFT code, mostly binding more, and 0.19 eV (25%) for one adsorption.", "zero_point_terms": "They are harmonic, from the vibrations of 13 atoms at and around the reacting bonds, with all the others held. Each is for r²SCAN+rVV10's own states, and needn't suit a method whose value is between others. DFT's are from central differences of 0.03 Å, which soften the turning of an X–H, so that a free H₂'s or HF's reads up to about 200i cm⁻¹. "}, "known_errors": ["This sort of step missed our check against measurements. Against 4 measured apparent activation energies, of silanes with silica's OH and of water with Al–CH₃, with zero-point terms added, r²SCAN+rVV10 was off by 0.27 eV on average (31% of their mean size), and too low in 2. On the same structures the error was 0.26 eV (30%) in HSE06-D3(BJ), 0.28 eV (33%) in rev-vdW-DF2, 0.48 eV (56%) in RPBE. Of 5 differences over 0.3 eV between those cases, r²SCAN+rVV10 had the right sign in 3, and was off by 0.45 eV (55%) on average. One reference was measured in supercritical CO₂, and one is our slope through two measured rates. No barrier of a metal precursor, or on a nitride, was checked. As a rough test of energies, one molecule's ligand exchanges in r²SCAN+rVV10 released this share of a whole cycle's measured heat, which includes the film's condensation: 72% for Al₂O₃. These checks, and any counts of repeated searches, are from calculations in our DFT code, another code. On our DFT code's structures for 81 cases, VASP's barriers and energies differed from that code's by a mean 0.016 eV in r²SCAN+rVV10 (1.4% of their mean size), by 0.009 eV or less in HSE06-D3(BJ) and RPBE (under 1%), and by 0.031 eV in rev-vdW-DF2 (3%). In the 38 quickest of 64 cases that were repeated whole, r²SCAN+rVV10's values differed by a median 0.013 eV (1%). But three of those searches ended with another path or site, and had values up to fourfold, or 1.5 eV, apart.", "In 97 random steps of this kind, searched with one potential, a second search with twice the tries found a path more than 0.1 eV lower, or one with no barrier, in 16, where barriers averaged 0.9 eV. Three slower ones hadn't ended, and neither search can find a mechanism that wasn't among its routes.", "In our DFT code, a finer k-mesh moved barriers and reaction energies by under 0.01 eV on average (under 1%), and by 0.17 eV at most.", "Energies are electronic ones, extrapolated to no smearing, with no zero-point, thermal or entropy terms and no spin–orbit coupling. They hold for this slab and coverage, and the slab's size wasn't varied for this case."], "reacting_bonds": {"site_and_mechanism": "at an OH bonded to one In and one Si, with that group's own hydrogen", "bonds_to_form": ["H74–C89"], "bonds_to_break": ["O73–H74", "In84–C89"]}, "outcome": "One saddle was found on the path.", "values": [{"quantity": "barrier", "definition": "The energy of the saddle less that of the surface before the step.", "eV": {"r²SCAN+rVV10": 1.09, "CCSD(T) on a cluster": 1.3, "HSE06-D3(BJ)": 1.16, "rev-vdW-DF2": 1.09, "RPBE": 1.14, "ωB97M-V on a cluster": 1.28}, "agreement": "The slab's 3 methods with dispersion span 0.07 eV, or 6% of r²SCAN+rVV10's value.", "zero_point_term_to_add_eV": {"r²SCAN+rVV10": -0.11}}, {"quantity": "reverse barrier", "definition": "The energy of the saddle less that of the path's end.", "eV": {"r²SCAN+rVV10": 1.3, "CCSD(T) on a cluster": 1.47, "HSE06-D3(BJ)": 1.29, "rev-vdW-DF2": 1.26, "RPBE": 1.39, "ωB97M-V on a cluster": 1.42}, "agreement": "The slab's 3 methods with dispersion span 0.04 eV, or 3% of r²SCAN+rVV10's value.", "zero_point_term_to_add_eV": {"r²SCAN+rVV10": -0.1}}, {"quantity": "reaction energy", "definition": "The energy of the products apart less that of the surface before the step. It's negative where the step releases energy. The surface after was relaxed from this path's end, and may not be in its lowest form.", "eV": {"r²SCAN+rVV10": 0.02, "CCSD(T) on a cluster": 0.04, "HSE06-D3(BJ)": 0.08, "rev-vdW-DF2": -0.01, "RPBE": -0.3, "ωB97M-V on a cluster": 0.08}, "agreement": "The slab's 3 methods with dispersion lie on both sides of zero, and span 0.09 eV.", "zero_point_term_to_add_eV": {"r²SCAN+rVV10": -0.02}}, {"quantity": "reaction energy before anything leaves", "definition": "The energy of the path's end less that of the surface before the step.", "eV": {"r²SCAN+rVV10": -0.21, "CCSD(T) on a cluster": -0.17, "HSE06-D3(BJ)": -0.13, "rev-vdW-DF2": -0.18, "RPBE": -0.25, "ωB97M-V on a cluster": -0.14}, "agreement": "The slab's 3 methods with dispersion agree on the sign, and span 0.08 eV, or 38% of r²SCAN+rVV10's value. RPBE, without dispersion, has the same sign as r²SCAN+rVV10.", "zero_point_term_to_add_eV": {"r²SCAN+rVV10": -0.01}}, {"quantity": "desorption energy of what leaves", "definition": "The energy of the products apart less that of the path's end. It includes the surface's relaxation afterwards, and no barrier to it was searched for.", "eV": {"r²SCAN+rVV10": 0.22, "CCSD(T) on a cluster": 0.21, "HSE06-D3(BJ)": 0.21, "rev-vdW-DF2": 0.16, "RPBE": -0.06, "ωB97M-V on a cluster": 0.22}, "agreement": "The slab's 3 methods with dispersion agree on the sign, and span 0.06 eV, or 27% of r²SCAN+rVV10's value. RPBE, without dispersion, has the opposite sign to r²SCAN+rVV10.", "zero_point_term_to_add_eV": {"r²SCAN+rVV10": -0.01}}], "rate_constants": {"about": "log₁₀ of rates in s⁻¹ over one saddle at one site, by harmonic transition-state theory. Each takes its method's energies, and r²SCAN+rVV10's quantum vibrations of the atoms that the zero-point terms cover, with those under 50 cm⁻¹ raised to that. The spread is that of the methods with dispersion. It isn't the whole error, since tunnelling, other paths, anharmonic motion and the other atoms' entropy are left out. None is given where a barrier is too low for the theory, or from a molecule that the method binds by under 3kT. They haven't been checked against measurements, and aren't rates of growth or etching.", "tables": [{"of": "From the surface before the step over the saddle.", "rates": [{"celsius": 100, "log10_per_second": {"r²SCAN+rVV10": -0.7, "CCSD(T) on a cluster": -3.5, "HSE06-D3(BJ)": -1.6, "rev-vdW-DF2": -0.7, "RPBE": -1.4, "ωB97M-V on a cluster": -3.2}, "spread_in_decades": 2.8}, {"celsius": 200, "log10_per_second": {"r²SCAN+rVV10": 2.1, "CCSD(T) on a cluster": -0.1, "HSE06-D3(BJ)": 1.3, "rev-vdW-DF2": 2.1, "RPBE": 1.5, "ωB97M-V on a cluster": 0.1}, "spread_in_decades": 2.2}, {"celsius": 300, "log10_per_second": {"r²SCAN+rVV10": 3.9, "CCSD(T) on a cluster": 2.1, "HSE06-D3(BJ)": 3.3, "rev-vdW-DF2": 3.9, "RPBE": 3.5, "ωB97M-V on a cluster": 2.3}, "spread_in_decades": 1.8}, {"celsius": 400, "log10_per_second": {"r²SCAN+rVV10": 5.2, "CCSD(T) on a cluster": 3.7, "HSE06-D3(BJ)": 4.7, "rev-vdW-DF2": 5.2, "RPBE": 4.8, "ωB97M-V on a cluster": 3.8}, "spread_in_decades": 1.5}]}, {"of": "Backwards from the path's end over the saddle. The molecule can desorb instead, so this doesn't rank gases by how readily they react.", "rates": [{"celsius": 100, "log10_per_second": {"r²SCAN+rVV10": -5.3, "CCSD(T) on a cluster": -7.6, "HSE06-D3(BJ)": -5.2, "rev-vdW-DF2": -4.8, "RPBE": null, "ωB97M-V on a cluster": -6.9}, "spread_in_decades": 2.8}, {"celsius": 200, "log10_per_second": {"r²SCAN+rVV10": -2.0, "CCSD(T) on a cluster": -3.8, "HSE06-D3(BJ)": -1.9, "rev-vdW-DF2": -1.6, "RPBE": null, "ωB97M-V on a cluster": -3.2}, "spread_in_decades": 2.2}, {"celsius": 300, "log10_per_second": {"r²SCAN+rVV10": 0.2, "CCSD(T) on a cluster": -1.3, "HSE06-D3(BJ)": 0.2, "rev-vdW-DF2": 0.5, "RPBE": null, "ωB97M-V on a cluster": -0.9}, "spread_in_decades": 1.8}, {"celsius": 400, "log10_per_second": {"r²SCAN+rVV10": 1.7, "CCSD(T) on a cluster": 0.5, "HSE06-D3(BJ)": 1.8, "rev-vdW-DF2": null, "RPBE": null, "ωB97M-V on a cluster": 0.8}}]}]}, "notes": ["A separate search over sites and conformers found no product of this equation alone that lies more than 0.05 eV below this path's.", "HSE06-D3(BJ)'s exact exchange is on VASP's coarser grid (PRECFOCK = Fast). "], "states": {"about": "All of these are r²SCAN+rVV10's, unless a key names another method. An atom's number is its place in the cell, and a bonded neighbour is any atom within about 1.3 times the sum of the covalent radii, which at a saddle can be a mere contact. Energies count from the surface before the step, with any arriving gas far away. An imaginary wavenumber is from DFT's curvature along a direction that the optimiser's model gave, so its size is roughly a lower limit. Stiff vibrations are the harmonic ones above 1300 cm⁻¹, of the atoms around the reacting bonds alone. A slab's gap and edges are those of the whole thin slab at its k-points, surface states and underside included, so they aren't the material's own. Those points omit Γ, so they can overstate even the slab's gap, and serve only to compare states. Where a molecule has no bound empty level, its LUMO is a state of its box. The dipole is the whole cell's, and is positive where its positive end is on top. Bader's charges are left out where their basins were doubtful, and on a slab with covalent bonds between like atoms, where their signs can mislead. Hirshfeld's are on another scale, and are usually several times smaller. ", "in_order": [{"state": "the surface before the step", "is": "a minimum", "energy_eV": 0.0, "lengths_Å": {"H74–C89": 3.67, "O73–H74": 0.97, "In84–C89": 2.14}, "bonded_neighbours_Å": {"O73": "H74 0.97, Si49 1.71, In84 2.44", "H74": "O73 0.97", "In84": "O83 2.10, O73 2.44, C85 2.14, C89 2.14", "C89": "H90 1.09, H92 1.09, H91 1.09, In84 2.14"}, "hirshfeld_charges_e": {"O73": -0.25, "H74": 0.18, "In84": 0.57, "C89": -0.24}, "gap_eV": {"r²SCAN+rVV10": 1.5, "HSE06-D3(BJ)": 1.95}, "band_edges_from_the_vacuum_eV": {"r²SCAN+rVV10": {"highest_filled": -4.66, "lowest_empty": -3.16}, "HSE06-D3(BJ)": {"highest_filled": -4.96, "lowest_empty": -3.02}}, "dipole_e_Å": 0.39}, {"state": "the path's start", "is": "a minimum", "energy_eV": 0.0, "lengths_Å": {"H74–C89": 3.68, "O73–H74": 0.97, "In84–C89": 2.14}}, {"state": "the saddle", "is": "a saddle", "energy_eV": 1.09, "lengths_Å": {"H74–C89": 1.43, "O73–H74": 1.23, "In84–C89": 2.36}, "angles_deg": {"O73–H74–C89": 164, "In84–C89–H74": 60}, "imaginary_wavenumber_per_cm": 1319, "bonded_neighbours_Å": {"O73": "H74 1.23, Si49 1.67, In84 2.22", "H74": "O73 1.23, In84 2.05", "In84": "O83 2.03, O73 2.22, H74 2.05, C85 2.13, C89 2.36", "C89": "H90 1.09, H91 1.10, H92 1.10, In84 2.36"}, "hirshfeld_charges_e": {"O73": -0.31, "H74": 0.07, "In84": 0.65, "C89": -0.22}, "gap_eV": {"r²SCAN+rVV10": 1.5, "HSE06-D3(BJ)": 1.95}, "dipole_e_Å": 0.51}, {"state": "the path's end", "is": "a minimum", "energy_eV": -0.21, "lengths_Å": {"H74–C89": 1.09, "O73–H74": 2.69, "In84–C89": 3.01}, "bonded_neighbours_Å": {"O73": "Si49 1.64, In84 2.02", "H74": "C89 1.09", "In84": "O73 2.02, O83 2.03, C85 2.12", "C89": "H92 1.09, H90 1.09, H74 1.09, H91 1.09"}, "hirshfeld_charges_e": {"O73": -0.38, "H74": 0.04, "In84": 0.68, "C89": -0.16}, "gap_eV": {"r²SCAN+rVV10": 1.47, "HSE06-D3(BJ)": 1.92}, "dipole_e_Å": 0.6}, {"state": "the surface after the step", "is": "a minimum", "stiff_vibrations_per_cm": [1436, 1439, 3050, 3152, 3161], "bonded_neighbours_Å": {"O73": "Si49 1.64, In84 2.01", "In84": "O73 2.01, O83 2.02, C85 2.12"}, "hirshfeld_charges_e": {"O73": -0.39, "In84": 0.7}, "gap_eV": {"r²SCAN+rVV10": 1.46, "HSE06-D3(BJ)": 1.91}, "band_edges_from_the_vacuum_eV": {"r²SCAN+rVV10": {"highest_filled": -4.46, "lowest_empty": -3.0}, "HSE06-D3(BJ)": {"highest_filled": -4.75, "lowest_empty": -2.84}}, "dipole_e_Å": 0.5}, {"state": "the leaving gas", "is": "a molecule of CH₄", "lengths_Å": {"H74–C89": 1.09}, "bonded_neighbours_Å": {"H74": "C89 1.09", "C89": "H91 1.09, H74 1.09, H90 1.09, H92 1.09"}, "hirshfeld_charges_e": {"H74": 0.04, "C89": -0.16}, "homo_lumo_gap_eV": {"r²SCAN+rVV10": 9.69, "HSE06-D3(BJ)": 10.15}}]}, "structures": {"about": "Positions in Å of the reacting groups and the atoms that hold them, with the vacuum along +z. The slab is periodic in its plane, so two bonded atoms may be printed a cell apart. The minima and saddles are r²SCAN+rVV10's.", "the path's start": "Si49 3.21 4.90 14.86; O73 2.65 5.28 16.43; H74 3.17 5.94 16.90; O83 0.12 2.72 16.51; In84 1.14 3.97 17.85; C85 -0.20 5.60 18.21; C89 2.70 2.75 18.67; H90 3.33 3.30 19.37; H91 2.27 1.88 19.17; H92 3.32 2.39 17.84", "the saddle": "Si49 3.18 4.88 14.95; O73 2.63 5.13 16.50; H74 2.86 4.37 17.44; O83 0.13 2.75 16.48; In84 0.81 4.36 17.52; C85 -0.51 5.74 18.46; C89 2.74 3.52 18.59; H90 2.79 4.03 19.56; H91 2.24 2.55 18.71; H92 3.77 3.24 18.31", "the path's end": "Si49 3.15 4.90 14.97; O73 2.55 5.20 16.47; H74 3.08 3.56 18.54; O83 0.16 2.83 16.45; In84 0.80 4.59 17.25; C85 -0.32 5.64 18.72; C89 2.44 2.88 19.11; H90 1.85 3.43 19.84; H91 1.79 2.30 18.44; H92 3.09 2.18 19.64"}, "run_times": ["search for the lowest product with the learned potential PET-MAD and D3(BJ), 2 runs (92 to 97 atoms): 223 to 229 s each on 16 vCPUs (AMD EPYC).", "first guesses at the step's saddles with the learned potential PET-MAD and D3(BJ), 2 runs (92 to 97 atoms): 336 to 451 s each on 16 vCPUs (AMD EPYC).", "relaxations with a learned potential, and not DFT, 2 runs (87 to 92 atoms): 13 to 31 s each on one shared H100.", "checks of the proposed structures with the learned potential PET-MAD and D3(BJ), 3 runs (92 to 97 atoms): 28 to 247 s each on 8 vCPUs (AMD EPYC, Intel Xeon).", "search for the step's paths with the learned potential PET-MAD and D3(BJ) (92 atoms): 1,994 s on 16 vCPUs (AMD EPYC).", "searches for saddles and their ends with a learned potential, and not DFT, 3 runs (92 atoms): 9 to 109 s each on one shared H100.", "single points of a molecule or a capped cluster in HSE06-D3(BJ), ωB97M-V, r²SCAN+rVV10, in a triple-zeta basis, in PySCF, 5 runs (5 to 17 atoms): 21 to 128 s each on 8 vCPUs (AMD EPYC).", "CCSD(T) of a molecule or a capped cluster in a triple-zeta basis, with MP2 in a quadruple-zeta one, in PySCF, 3 runs (17 atoms): 289 to 902 s each on 16 vCPUs (AMD EPYC).", "CCSD(T) of a molecule or a capped cluster in a triple-zeta basis, with MP2 in a quadruple-zeta one, in PySCF, 2 runs (5 to 12 atoms): 11 to 154 s each on 8 vCPUs (AMD EPYC)."]}